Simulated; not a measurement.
{"material": "A free film of polar orthorhombic (Pca2₁) Hf0.5Zr0.5O2 with (001) faces, 2 layers of cations thick, at its crystal's own lattice, with 2 × (O replaced by 2 F) on each face of the cell", "series": ["A free film of polar orthorhombic (Pca2₁) Hf0.5Zr0.5O2 with (001) faces, 2 layers of cations thick, at its crystal's own lattice, with both faces ended alike. What changes is the ending.", "A free film of polar orthorhombic (Pca2₁) Hf0.5Zr0.5O2 with (001) faces, at its crystal's own lattice, with 2 × (O replaced by 2 F) on each face of the cell. What changes is the thickness.", "A free film of a compound in the phase polar orthorhombic (Pca2₁) with (001) faces, 2 layers of cations thick, at its crystal's own lattice, with 2 × (O replaced by 2 F) on each face of the cell. What changes is the compound.", "A free film of Hf0.5Zr0.5O2 with faces that come from the fluorite cube's {100}, 2 layers of cations thick, at its crystal's own lattice, with 2 × (O replaced by 2 F) on each face of the cell. What changes is the phase and its face."], "method": "Plane-wave PAW DFT in VASP 6.6.1, with static nuclei and a 600 eV cutoff, on a neutral periodic film of Zr2Hf2F8O4 with 14 Å of vacuum and a dipole correction. It was cut from the crystal's r²SCAN+rVV10 structure (indexed on a cell of 5.249, 5.038 and 5.061 Å at 90.0°, 90.0° and 90.0°), with a face of 5.038 × 5.249 Å at 90.0°. Hf and Zr fill alternate planes, which cross the film. Energies are on a 2×2 k-mesh that is shifted off Γ. Levels are on a 2×2 one with Γ, which can miss a band's edge, and so are HSE06's energies, as differences from r²SCAN+rVV10's. One-shot HSE06 is HSE06's energy and levels on r²SCAN+rVV10's orbitals, without self-consistency. There is no vibrational energy, substrate or electrode. The learned potential PET-MAD, with an electrostatic term of ours, relaxed 1038 arrangements of a face on 1 cut of the crystal, with the inside held, and then 26 whole films. With its steps, r²SCAN+rVV10 relaxed 2 structures, and this is the lowest. The others ended +0.00 eV from it. One that only DFT keeps may have little or no barrier against leaving its phase. No larger cell was searched, and no other phase unless the film fell into it. Every atom was free, with no symmetry. The other functionals' values are single points on that structure and on its crystal's. By our own marks, a film keeps its phase if at most a twentieth of its middle layers' bonds break, as few are new, and as vectors they lie within 0.35 Å of the crystal's on average. A bond that moves by over 1.2 Å counts as broken.", "known_errors": ["We have no measured energy for this sort of ending.", "The crystals' ionisation energies in HSE06, one-shot or self-consistent, against 9 from photoemission on oxides and GaN: 7% off on average (our mark is 10%), and 3 are too large in size; the changes between them are 71% off (mark 50%), and 24 of 27 go the right way. This missed our marks.", "A search with twice the effort, from another seed, found a lower form, by over 0.02 J/m², in 3 of 34 films with an ending or moved ions that keep their phase. The largest gain was 0.09 J/m², or 8% of their mean surface energy.", "The records give the forms so found, but a film with no such start may have missed as much.", "In PBEsol, Quantum ESPRESSO's energies for each area differ from VASP's by 1.1% on average, in 82 of our bare films.", "On average over the 306 of our bare Hf0.5Zr0.5O2 films that had both, one-shot HSE06 differs from self-consistent HSE06 by 0.2% in the energy for each area, +0.05 eV (+0.6%) in the ionisation energy and +0.13 eV (+2.4%) in the gap."], "doubts": ["Some of these results are doubtful; see the notes after them."], "thickness_at_the_crystal's_density_nm": 0.51, "r²SCAN+rVV10_phase": "Of the 14 bonds that its middle has as cut, it has broken 2, and it has made 0 new. As vectors they lie 0.72 Å from the crystal's. The coordination there is 6.9. So it has left its phase, as it was cut.", "energies": {"about": "The film's energy over that of its crystal and the gases, for the area of its two faces, so it's their mean. The cell takes up 8 HF and gives off 4 H2O, as free molecules at 0 K.", "excess_energy_J_per_m2": {"r²SCAN+rVV10": -1.45, "r²SCAN": -1.586, "PBEsol": -1.343, "LDA": -1.508, "one-shot HSE06": -1.458, "HSE06": -1.462}, "the_compound's_usual_phase": "monoclinic (P2₁/c)", "the_film's_energy_over_that_phase's_crystal_and_the_gases_meV_per_cation": {"r²SCAN+rVV10": -1157.0, "r²SCAN": -1253.9, "PBEsol": -1052.2, "LDA": -1200.2, "one-shot HSE06": -1136.6, "HSE06": -1139.4}, "its_own_crystal's_part_of_that_meV_per_cation": {"r²SCAN+rVV10": 39.3, "r²SCAN": 55.3, "PBEsol": 55.8, "LDA": 43.9, "one-shot HSE06": 66.7, "HSE06": 67.1}, "coverage": "7.56 × (O replaced by 2 F) per nm²", "energy_of_the_change_from_the_bare_film_eV": {"for": "each (O replaced by 2 F)", "r²SCAN+rVV10": -2.544, "r²SCAN": -2.448, "PBEsol": -2.198, "LDA": -2.567, "one-shot HSE06": -2.201, "HSE06": -2.202, "methods_agree_on_the_sign": "yes"}}, "r²SCAN+rVV10_stress": {"about": "The film's stress beyond its crystal's, as the mean of its two faces. It's positive where a face would shrink, and x is along the cell's first axis.", "excess_stress_N_per_m": {"xx": -0.37, "yy": -1.48, "xy": -0.01}}, "r²SCAN+rVV10_polarisation": {"the_crystal's_bound_charge_by_formal_charges": "0.91 e on each face of the cell (55 μC/cm²), positive on the bottom"}, "levels_eV": {"the_top's_vacuum_over_the_bottom's": {"r²SCAN+rVV10": 0.0, "r²SCAN": 0.0, "PBEsol": 0.0, "LDA": 0.0, "HSE06": 0.0}, "about_the_edges": "Against the vacuum beside each face. The film's own edges are its last filled and first empty levels, wherever in the film they lie.", "the_film's_own_edges": {"r²SCAN+rVV10": {"top": {"ionisation_energy": 7.91, "electron_affinity": 3.12}, "bottom": {"ionisation_energy": 7.91, "electron_affinity": 3.12}, "gap": 4.79}, "one-shot HSE06": {"top": {"ionisation_energy": 8.67, "electron_affinity": 2.6}, "bottom": {"ionisation_energy": 8.67, "electron_affinity": 2.6}, "gap": 6.07}, "HSE06": {"top": {"ionisation_energy": 8.7, "electron_affinity": 2.73}, "bottom": {"ionisation_energy": 8.7, "electron_affinity": 2.73}, "gap": 5.98}}}, "r²SCAN+rVV10_structure": {"about": "Coordinations are Hoppe's effective ones, with their weighted bond lengths. An anion's charge is Bader's, with its hydrogens'. A face's anions are those down to 1.2 Å under its outer layer of cations.", "space_group_within_0.05_A": "P2_1", "its_cut_leaves_two_like_faces": false, "the_crystal": {"coordination": 6.8, "bond_A": 2.139, "bader_charge_e": 2.67, "anions": ["4 O on 3 cations at 2.11 Å, -1.33 e", "4 O on 4 cations at 2.18 Å, -1.34 e"]}, "layers_of_cations_from_the_top": {"coordination": [6.9, 6.9], "bond_A": [2.089, 2.089], "bader_charge_e": [2.77, 2.77]}, "spacings_between_them_A": [2.813], "their_changes_from_the_crystal's_percent": [11.2], "each_face's_anions_and_any_foreign_ones_inside": {"top": ["4 F on 2 cations at 2.11 Å, -0.74 e", "2 O on 3 cations at 2.07 Å, -1.28 e"], "bottom": ["4 F on 2 cations at 2.11 Å, -0.74 e", "2 O on 3 cations at 2.07 Å, -1.28 e"]}, "cell_A": [[5.038, 0.0, 0.0], [-0.002, 5.249, 0.0], [0.0, 0.0, 19.3]], "fractional_positions": {"F": "0.0463 0.3071 0.6364; 0.9481 0.8126 0.6362; 0.5384 0.4008 0.6099; 0.4646 0.9041 0.6098; 0.9646 0.1397 0.3902; 0.0384 0.6429 0.3900; 0.4480 0.2311 0.3637; 0.5463 0.7366 0.3636", "Zr": "0.2098 0.6060 0.5731; 0.7098 0.4377 0.4269", "Hf": "0.7880 0.1064 0.5726; 0.2880 0.9374 0.4274", "O": "0.9477 0.4084 0.5142; 0.0495 0.9093 0.5139; 0.5494 0.1345 0.4861; 0.4476 0.6354 0.4858"}}, "notes_on_the_results": {"doubts": ["This film has left the phase that it was cut from, so its values are those of what it became, and its energy for each area isn't that phase's surface energy. ", "The bare film leaves this phase, so the energy of the change from it includes that, and is only rough. "]}, "run_times": ["a crystal's r²SCAN+rVV10 relaxation in VASP, with steps from PET-MAD, 6 runs (12 to 24 atoms): 219 to 776 s each on 16 vCPUs (AMD EPYC, Intel Xeon).", "a search of the faces with the learned potential PET-MAD, 5 runs (12 to 16 atoms): 92 to 213 s each on 16 vCPUs (AMD EPYC, Intel Xeon).", "a film's r²SCAN+rVV10 relaxation in VASP, with steps from PET-MAD, 7 runs (12 to 16 atoms): 178 to 1,176 s each on 8 vCPUs (AMD EPYC, Intel Xeon).", "relaxations with the learned potential PET-MAD, 2 runs (12 to 16 atoms): 26 to 29 s each on 8 vCPUs (AMD EPYC, Intel Xeon).", "a film's single points in VASP, in r²SCAN+rVV10, r²SCAN, PBEsol and the LDA, with Bader's charges by critic2, 2 runs (12 to 16 atoms): 200 to 285 s each on 8 vCPUs (AMD EPYC).", "a film's one-shot HSE06 single point in VASP, after one in r²SCAN+rVV10, 2 runs (12 to 16 atoms): 96 to 110 s each on 16 vCPUs (AMD EPYC, Intel Xeon).", "a film's HSE06 single point in VASP, after one in r²SCAN+rVV10, 2 runs (12 to 16 atoms): 282 to 430 s each on 16 vCPUs (AMD EPYC, Intel Xeon).", "a crystal's single points in VASP, in r²SCAN+rVV10, r²SCAN, PBEsol and the LDA, with Bader's charges by critic2 (12 atoms): 192 s on 8 vCPUs (AMD EPYC).", "a crystal's one-shot HSE06 single point in VASP, after one in r²SCAN+rVV10, 3 runs (12 atoms): 125 to 210 s each on 8 vCPUs (AMD EPYC).", "a crystal's HSE06 single point in VASP, after one in r²SCAN+rVV10 (12 atoms): 576 s on 16 vCPUs (Intel Xeon).", "a crystal's single points in VASP, in r²SCAN+rVV10, r²SCAN, PBEsol and the LDA, with Bader's charges by critic2, 2 runs (12 atoms): 215 to 322 s each on 16 vCPUs (AMD EPYC).", "a crystal's HSE06 single point in VASP, after one in r²SCAN+rVV10, 2 runs (12 atoms): 929 to 1,308 s each on 32 vCPUs (AMD EPYC).", "a molecule's r²SCAN+rVV10 relaxation in VASP, and its single points in the other functionals, 2 runs (2 to 3 atoms): 457 to 496 s each on 16 vCPUs (AMD EPYC)."]}